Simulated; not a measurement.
{"formula": "SrCO3", "space_group": "Pnma", "property": "spin–orbit splittings at the band edges", "method": {"name": "r²SCAN with spin–orbit coupling", "program": "dft", "known_error": "In our tests on 11 semiconductors with no atom heavier than tellurium, r²SCAN's split-off energies were typically 5% under the measured ones (in Carrier and Wei, arXiv:cond-mat/0403409), while its gaps are usually too narrow, and its spin splittings have had only one test against measurement (Sakano et al., arXiv:1205.3005)."}, "notes": ["The bands, and so the gap, were made self-consistent with spin–orbit coupling, with no atom moved.", "The crystal has an inversion, which with time reversal keeps every level twofold, so no band's spins are split.", "Coordinates of k are in the reciprocal axes of the conventional cell.", "The remaining notes are on the crystal's structure and ground state.", "The gap in r²SCAN is typically 20 to 30% too narrow, by our tests."], "structure": {"cell": {"a": 5.992, "b": 5.115, "c": 8.43}, "sites": [["Sr", "4c", 0.2434, 0.25, 0.0837], ["C", "4c", 0.0868, 0.25, 0.7415], ["O", "4c", 0.0962, 0.25, 0.5892], ["O", "8d", 0.0874, 0.0321, 0.8183]], "relaxed_in": "r²SCAN", "starting_structure": "a measured one from the Crystallography Open Database"}, "values": {"r²SCAN_gap_without_the_coupling_eV": 5.14, "r²SCAN_gap_with_the_coupling_eV": 5.14, "valence_top_at": "near k = (0.49, 0, 0)", "conduction_bottom_at": "Γ", "valence_spin_splitting_meV": 0, "valence_spin_splitting_coefficient_α_eV_Å": 0, "conduction_spin_splitting_meV": 0, "conduction_spin_splitting_coefficient_α_eV_Å": 0}, "ground_state": {"method": "r²SCAN", "program": "dft", "energy_above_hull_meV_per_atom": 0, "magnetic_order": "none"}, "notes_on_the_results": {"notes": ["Without the coupling, neither edge is a threefold level that lies clear of the other bands, so no split-off energy is given."]}, "run_times": {"this_property": ["r²SCAN+SOC single point with band energies (20 atoms, 36 k-points, with a search for the band edges): 2.0 min on 16 vCPUs (AMD EPYC)."]}}